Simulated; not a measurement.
{"material": "amorphous SiO₂/largely crystalline HfO₂ with an oxide layer of 50% Be and 50% Ti", "family": "dipole layers between amorphous silica and largely crystalline hafnia", "design": {"dopant": "Ti", "codopant": "Be", "share": 50}, "added_cations_1e14_per_cm2": {"Be": 3.63, "Ti": 3.63}, "method": "Learned potentials made this structure. NEP89 quenched the two films, and PET-MAD relaxed them, and then, with every mass set to 25 u, melted the middle of the stack at 5000 K, held it at 3200 K for 4.5 ps, cooled it to 1400 K in 9 ps and then to 100 K, and relaxed it. r²SCAN at 500 eV (PAW, Γ point, dipole correction) then relaxed it for up to 12 steps, towards 0.12 eV/Å. Atoms tagged 0 stayed where the potentials put them, and those tagged 2 moved as one body. The undoped stacks' and crystalline oxides' values were calculated beforehand in the DFT code, with the same PAW files. A threshold shift is the vacuum step of a blank, which is the same stack with a layer of HfO₂, less this stack's.", "check_against_measurements": "This method missed its check: for six elements, differences between mean shifts were 0.32 V off, where 0.25 was allowed and predicting no change gives 0.44. That supports a large change's direction, and not its size. The other quantities are unchecked. No measured shift was compared for Be. Measured with Ti alone, in other stacks: about +0.25 V for 1 nm of its oxide (Maeng et al., Applied Physics Letters 96, 082905, 2010).", "limits": "There is no silicon channel, gate metal or fixed charge, and the layer was put at the interface by hand. The potentials have no explicit long-range electrostatics. PET-MAD's energies favour large dipoles more than r²SCAN's do, so it probably exaggerates differences between layers. The slab's free faces can set its gap. The melt's height is fixed by an assumed volume for each oxide, which the added thickness mostly repeats.", "note": "This is one small glass. Its step scatters from glass to glass by 0.6 to 1.2 V, depending on the layer, so only the mean of many is a prediction. A state's shares are as the DFT code divides it among the atoms, and another division would give other shares.", "zero_of_the_shifts": "The blank only adds HfO₂ to HfO₂, which should shift nothing, yet its vacuum step lies 0.26 ± 0.05 V from that of the stack with no layer, for an unknown cause. So the zero of these shifts is unsure by about that much, and those from the blank were mostly more negative than the measured ones.", "threshold_shift_of_all_cells_V": {"mean": 0.081, "standard_error": 0.068, "cells": 128, "mean_from_the_stack_with_no_layer": 0.345}, "r2SCAN": {"vacuum_step_hafnia_less_silica_eV": -1.851, "slab_gap_eV": 3.127, "highest_filled_state_shares": {"Si": 0.02, "O": 0.94, "Hf": 0.0, "Ti": 0.0, "Be": 0.03}, "lowest_empty_state_shares": {"Si": 0.0, "O": 0.2, "Hf": 0.04, "Ti": 0.76, "Be": 0.0}, "threshold_shift_V": -0.171, "largest_force_left_eV_per_angstrom": 0.062, "dopants": {"Be": {"effective_coordination_number": 2.6, "oxygen_bond_angstrom": 1.533, "share_of_its_oxygens_on_Si": 0.6, "share_of_its_oxygens_on_Hf": 0.4}, "Ti": {"effective_coordination_number": 4.95, "oxygen_bond_angstrom": 1.906, "share_of_its_oxygens_on_Si": 0.33, "share_of_its_oxygens_on_Hf": 0.61}}, "Si_O_Si_bridges": 42, "oxygens_on_one_Si": 12, "O_O_bonds": 0}, "structure_from_the_learned_potentials": {"cell_angstrom": [10.5, 10.5, 28.0], "elements": "Si O Si O Si O Si Si O O O Si O Si O O O Si O O O O Si O Si O O O O Si O O O O O O Si Si Si Si Si O O O O O Si O O O O O O O O O Si O O O Si Si O O O Si O Si O O Si Si O O Hf Hf O O Hf O Hf O O O O Hf Hf O Hf O Hf O O Hf O O O O O Hf O Hf O O O O Hf O O O O Hf O O Hf O O Hf Hf O O Hf O Hf Hf O Hf O O O Hf O O O Hf O O O O O O Hf Hf O O O O O Ti O O Ti O Be O O Be Ti Be Ti Be O O O", "tags": "01010000111111011111110110011001001011101000011110000010000101001101001012122112212112211222111221112121111122121111221112221212122122122212122211111111111111111111", "positions_angstrom": [[3.743, 9.258, 7.151], [7.58, 3.081, 12.099], [0.996, 9.025, 6.31], [4.694, 6.704, 13.778], [5.669, 6.847, 7.317], [3.729, 0.395, 7.365], [1.188, 6.043, 5.99], [9.689, 3.949, 5.759], [5.245, 9.481, 13.494], [8.995, 4.158, 14.958], [7.227, 0.342, 14.678], [8.715, 1.418, 9.178], [1.73, 6.979, 9.86], [1.857, 5.38, 10.277], [6.398, 7.084, 8.742], [7.374, 9.997, 12.155], [2.55, 5.07, 15.018], [5.758, 5.508, 14.176], [0.49, 4.67, 9.707], [5.713, 1.487, 12.824], [5.616, 4.21, 13.258], [5.306, 3.294, 10.85], [3.985, 4.706, 6.112], [1.257, 0.565, 12.664], [0.565, 0.67, 14.226], [5.349, 4.508, 5.186], [6.988, 3.467, 7.02], [8.814, 2.899, 9.878], [1.397, 1.372, 15.433], [10.188, 5.199, 8.425], [9.614, 4.097, 7.386], [9.68, 4.453, 11.935], [8.946, 6.193, 8.709], [3.477, 3.138, 6.35], [1.696, 5.247, 11.905], [4.702, 2.614, 8.432], [5.98, 2.974, 12.28], [8.487, 9.453, 11.167], [4.0, 3.078, 9.912], [4.295, 1.884, 7.047], [8.42, 3.967, 11.06], [2.595, 9.152, 6.002], [4.532, 5.652, 7.362], [8.241, 4.316, 5.054], [0.747, 9.041, 7.92], [3.158, 4.527, 9.78], [0.442, 4.848, 12.855], [8.082, 8.024, 10.472], [8.868, 0.159, 10.159], [8.18, 1.117, 6.015], [0.695, 7.567, 5.643], [9.844, 1.242, 8.025], [0.072, 10.287, 5.822], [0.232, 5.026, 5.173], [1.492, 9.554, 10.372], [2.716, 5.594, 5.587], [6.854, 4.629, 5.868], [5.634, 1.477, 6.235], [7.288, 1.22, 8.426], [3.034, 2.055, 10.72], [9.772, 1.103, 6.373], [6.39, 0.073, 13.335], [5.046, 8.304, 6.815], [3.22, 8.6, 8.544], [7.582, 5.31, 10.583], [7.711, 6.666, 9.648], [6.85, 6.189, 6.378], [1.736, 8.48, 9.165], [0.929, 5.877, 7.601], [10.278, 2.436, 5.575], [0.97, 9.545, 11.891], [7.044, 1.832, 6.93], [9.023, 0.26, 16.83], [3.056, 3.032, 20.934], [2.562, 3.093, 15.193], [1.808, 6.524, 22.52], [5.911, 4.779, 22.944], [9.405, 8.275, 18.807], [2.62, 9.976, 18.83], [0.661, 4.775, 22.946], [1.808, 3.027, 22.52], [3.859, 2.797, 16.968], [8.306, 3.026, 20.934], [6.485, 10.098, 17.297], [9.743, 7.64, 15.604], [9.72, 8.274, 21.416], [7.058, 3.027, 22.52], [1.979, 7.708, 15.525], [2.758, 3.028, 18.786], [0.664, 8.275, 22.94], [4.47, 8.279, 21.416], [5.585, 10.028, 21.13], [4.138, 4.665, 19.222], [5.418, 4.802, 17.603], [1.653, 1.341, 18.962], [0.663, 1.277, 22.943], [8.305, 6.53, 20.933], [1.312, 3.266, 17.176], [9.622, 1.478, 14.388], [5.349, 8.44, 17.628], [3.104, 4.78, 22.892], [7.919, 6.55, 18.789], [0.334, 6.523, 21.13], [4.209, 1.454, 19.296], [1.625, 8.178, 18.977], [6.893, 4.782, 19.107], [8.043, 10.115, 18.675], [3.155, 2.382, 13.52], [0.336, 3.027, 21.13], [3.054, 10.026, 20.932], [9.482, 1.18, 19.24], [9.721, 4.775, 21.417], [1.529, 4.638, 19.238], [6.896, 1.277, 19.092], [0.179, 1.39, 17.5], [4.749, 8.084, 15.747], [8.355, 1.28, 22.892], [1.807, 10.025, 22.517], [0.254, 8.161, 17.318], [3.98, 10.168, 17.423], [0.21, 9.666, 14.598], [9.721, 1.277, 21.416], [5.912, 1.277, 22.945], [7.056, 6.528, 22.519], [5.357, 1.278, 17.671], [3.105, 8.277, 22.89], [2.551, 6.4, 18.924], [3.104, 1.279, 22.885], [4.128, 8.249, 19.255], [8.352, 4.778, 22.888], [4.47, 4.778, 21.417], [9.43, 4.803, 19.349], [8.356, 8.278, 22.892], [8.304, 10.028, 20.935], [7.948, 3.034, 18.838], [5.584, 3.027, 21.132], [3.055, 6.527, 20.933], [5.913, 8.28, 22.943], [9.4, 3.072, 17.456], [0.332, 10.026, 21.13], [6.954, 8.378, 19.062], [4.472, 1.277, 21.414], [7.058, 10.027, 22.521], [5.584, 6.529, 21.129], [1.652, 8.384, 12.774], [3.735, 6.282, 17.325], [6.357, 6.597, 17.467], [9.885, 9.202, 11.97], [0.701, 7.89, 14.289], [5.128, 5.053, 15.603], [10.446, 6.127, 13.776], [0.049, 4.644, 17.879], [8.943, 5.784, 17.121], [9.801, 3.039, 14.36], [7.237, 6.158, 14.388], [0.958, 6.251, 17.498], [8.531, 0.572, 15.334], [3.507, 6.519, 15.475], [5.02, 8.238, 14.237], [8.868, 5.891, 15.184], [2.739, 1.83, 12.183], [6.444, 3.028, 17.342], [1.05, 9.991, 17.42], [0.699, 3.541, 13.824]]}, "structure_after_r2SCAN": {"cell_angstrom": [10.5, 10.5, 28.0], "elements": "Si O Si O Si O Si Si O O O Si O Si O O O Si O O O O Si O Si O O O O Si O O O O O O Si Si Si Si Si O O O O O Si O O O O O O O O O Si O O O Si Si O O O Si O Si O O Si Si O O Hf Hf O O Hf O Hf O O O O Hf Hf O Hf O Hf O O Hf O O O O O Hf O Hf O O O O Hf O O O O Hf O O Hf O O Hf Hf O O Hf O Hf Hf O Hf O O O Hf O O O Hf O O O O O O Hf Hf O O O O O Ti O O Ti O Be O O Be Ti Be Ti Be O O O", "tags": "01010000111111011111110110011001001011101000011110000010000101001101001012122112212112211222111221112121111122121111221112221212122122122212122211111111111111111111", "positions_angstrom": [[3.743, 9.258, 7.151], [7.537, 3.034, 12.064], [0.996, 9.025, 6.31], [4.544, 6.623, 13.593], [5.669, 6.847, 7.317], [3.729, 0.395, 7.365], [1.188, 6.043, 5.99], [9.689, 3.949, 5.759], [5.142, 9.405, 13.336], [8.844, 4.126, 14.814], [7.041, 0.338, 14.597], [8.713, 1.393, 9.173], [1.709, 6.977, 9.862], [1.84, 5.375, 10.267], [6.398, 7.084, 8.742], [7.364, 9.94, 12.137], [2.39, 5.022, 14.862], [5.62, 5.456, 14.042], [0.491, 4.648, 9.689], [5.617, 1.403, 12.648], [5.53, 4.11, 13.2], [5.284, 3.304, 10.786], [3.985, 4.706, 6.112], [1.145, 0.535, 12.598], [0.417, 0.622, 14.132], [5.349, 4.508, 5.186], [6.988, 3.467, 7.02], [8.806, 2.87, 9.863], [1.251, 1.303, 15.34], [10.188, 5.199, 8.425], [9.614, 4.097, 7.386], [9.614, 4.461, 11.86], [8.946, 6.193, 8.709], [3.477, 3.138, 6.35], [1.651, 5.215, 11.891], [4.702, 2.614, 8.432], [5.931, 2.911, 12.201], [8.469, 9.407, 11.136], [3.969, 3.086, 9.877], [4.295, 1.884, 7.047], [8.358, 3.932, 11.018], [2.595, 9.152, 6.002], [4.532, 5.652, 7.362], [8.241, 4.316, 5.054], [0.747, 9.041, 7.92], [3.144, 4.54, 9.758], [0.37, 4.807, 12.797], [8.052, 7.982, 10.47], [8.859, 0.13, 10.152], [8.18, 1.117, 6.015], [0.695, 7.567, 5.643], [9.844, 1.242, 8.025], [0.072, 10.287, 5.822], [0.232, 5.026, 5.173], [1.492, 9.552, 10.353], [2.716, 5.594, 5.587], [6.854, 4.629, 5.868], [5.634, 1.477, 6.235], [7.288, 1.22, 8.426], [2.992, 2.061, 10.666], [9.772, 1.103, 6.373], [6.28, 0.01, 13.224], [5.046, 8.304, 6.815], [3.22, 8.6, 8.544], [7.518, 5.267, 10.536], [7.693, 6.636, 9.636], [6.85, 6.189, 6.378], [1.736, 8.473, 9.157], [0.929, 5.877, 7.601], [10.278, 2.436, 5.575], [0.94, 9.508, 11.854], [7.044, 1.832, 6.93], [8.838, 0.162, 16.696], [2.829, 2.915, 20.771], [2.397, 3.049, 15.086], [1.58, 6.407, 22.357], [5.683, 4.662, 22.781], [9.198, 8.169, 18.694], [2.424, 9.879, 18.67], [0.433, 4.658, 22.784], [1.58, 2.909, 22.357], [3.684, 2.747, 16.835], [8.078, 2.909, 20.772], [6.291, 9.981, 17.139], [9.569, 7.6, 15.474], [9.492, 8.157, 21.253], [6.83, 2.91, 22.358], [1.809, 7.643, 15.447], [2.554, 2.932, 18.641], [0.436, 8.158, 22.778], [4.242, 8.161, 21.253], [5.357, 9.911, 20.968], [3.924, 4.568, 19.063], [5.227, 4.687, 17.454], [1.445, 1.25, 18.806], [0.435, 1.16, 22.78], [8.077, 6.413, 20.771], [1.126, 3.196, 17.027], [9.47, 1.43, 14.288], [5.151, 8.323, 17.476], [2.876, 4.663, 22.729], [7.712, 6.444, 18.634], [0.106, 6.406, 20.968], [3.993, 1.331, 19.126], [1.424, 8.079, 18.837], [6.686, 4.666, 18.944], [7.829, 10.006, 18.524], [3.069, 2.321, 13.464], [0.108, 2.91, 20.967], [2.826, 9.909, 20.77], [9.263, 1.078, 19.086], [9.493, 4.658, 21.254], [1.313, 4.539, 19.101], [6.675, 1.164, 18.936], [-0.01, 1.292, 17.354], [4.601, 7.997, 15.563], [8.127, 1.163, 22.729], [1.579, 9.908, 22.354], [0.05, 8.07, 17.208], [3.786, 10.048, 17.265], [0.043, 9.623, 14.494], [9.493, 1.16, 21.254], [5.684, 1.16, 22.783], [6.828, 6.41, 22.356], [5.169, 1.163, 17.506], [2.877, 8.16, 22.728], [2.354, 6.304, 18.76], [2.877, 1.162, 22.722], [3.916, 8.133, 19.099], [8.124, 4.661, 22.726], [4.242, 4.661, 21.254], [9.21, 4.701, 19.188], [8.128, 8.16, 22.729], [8.077, 9.911, 20.772], [7.744, 2.92, 18.672], [5.356, 2.91, 20.969], [2.827, 6.41, 20.771], [5.685, 8.163, 22.78], [9.213, 2.977, 17.308], [0.104, 9.909, 20.968], [6.736, 8.273, 18.912], [4.245, 1.16, 21.252], [6.831, 9.91, 22.358], [5.356, 6.412, 20.966], [1.639, 8.371, 12.756], [3.564, 6.22, 17.174], [6.166, 6.486, 17.319], [9.87, 9.101, 11.909], [0.567, 7.854, 14.188], [4.965, 5.016, 15.462], [10.351, 6.082, 13.706], [-0.138, 4.552, 17.738], [8.767, 5.725, 16.974], [9.638, 2.99, 14.232], [7.083, 6.142, 14.246], [0.776, 6.155, 17.35], [8.368, 0.515, 15.218], [3.35, 6.465, 15.324], [4.88, 8.151, 14.053], [8.714, 5.861, 15.049], [2.682, 1.811, 12.111], [6.262, 2.914, 17.18], [0.859, 9.891, 17.284], [0.568, 3.47, 13.738]]}, "run_times": ["melt and quench of 2 cells with the learned potential PET-MAD, 64 runs (164 atoms): 2,217 to 6,527 s each on 4 vCPUs (AMD EPYC, Intel Xeon).", "r²SCAN relaxation, 128 runs (164 atoms): 104 to 839 s each on 16 vCPUs (AMD EPYC, Intel Xeon).", "HSE06 single point, 4 runs (164 atoms): 380 to 562 s each on 16 vCPUs (AMD EPYC)."]}